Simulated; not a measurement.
{"formula": "SmPdIn", "space_group": "P-62m", "property": "orbital make-up of the electronic states", "method": {"name": "r²SCAN, with Löwdin's projections of the states", "program": "our DFT code", "known_error": "In our tests on 61 crystals, our DFT code and VASP agreed within 0.05 eV on a centre and 1 point on a share nine times in ten, but another choice of orbitals often changes a share by 10 to 60% of itself, and typically moves a centre by 0.1 eV, or by 0.3 for an early metal's d and 0.7 for a metal's p."}, "notes": ["Our DFT code projects the states on free atoms' orbitals, made orthogonal by Löwdin's method, and our own script averages over energy, so counts and shares are approximate.", "A shell's centre is the mean energy of the middle 80% of its filled states, over all its element's atoms, and its marks are the means around their 10% and 90% points. Its count includes its share of the bonds, so a formally empty shell has one too.", "Energies are from the Fermi level, and states are counted down to −12 eV, or −17 for Sm 5d, In 5s and In 5p. A shell may have gaps between its marks, so its centre is a mean and needn't be a level. Weight in a distant band can pull a mark far out, and the centre too.", "Densities of states are of both spins, and are converged to about 5%, except beside narrow peaks and in dips. Those at the Fermi level are averaged over about 0.1 eV, so beside a steep edge they take in its tail.", "The rest of the states lies in shells that aren't named, such as most elements' outer s, or in no orbital, as between the atoms. Most metals' empty p shells aren't projected on, so their neighbours' counts and shares take in part of that weight.", "The d shell of Sm is wide enough to take in part of the neighbours' states, so its weight in the filled states and at the Fermi level can be too high.", "These states are calculated without spin–orbit coupling, which would split In 5p.", "The remaining notes are on the crystal's structure and ground state.", "Sm is calculated as trivalent, with its 4f electrons held in the core, so their moment and levels are left out. Its PAW file is pslibrary's, regenerated with an added f projector that was set by agreement with VASP."], "caution": "The crystal's structure or ground state is in some doubt; see the notes after the results.", "structure": {"cell": {"a": 7.754, "c": 3.892}, "sites": [["Sm", "3f", 0.4101, 0, 0], ["Pd", "1a", 0, 0, 0], ["Pd", "2d", "1/3", "2/3", 0.5], ["In", "3g", 0.7443, 0, 0.5]], "relaxed_in": "r²SCAN", "starting_structure": "a calculated one from the Materials Project"}, "values": {"filled_shells": {"Sm 5d": {"electrons_per_atom": 2.1, "centre_eV": -2.19, "lower_mark_eV": -5.2, "upper_mark_eV": -0.2}, "Pd 4d": {"electrons_per_atom": 9.3, "centre_eV": -3.26, "lower_mark_eV": -4.0, "upper_mark_eV": -2.3}, "In 5s": {"electrons_per_atom": 1.1, "centre_eV": -5.69, "lower_mark_eV": -7.5, "upper_mark_eV": -1.8}, "In 5p": {"electrons_per_atom": 2.2, "centre_eV": -2.21, "lower_mark_eV": -5.0, "upper_mark_eV": -0.3}}, "states_at_the_fermi_level_per_eV_per_atom": 0.88, "mean_states_per_eV_per_atom_in_ranges_from_the_fermi_level": {"−1.5 to 0 eV": 0.52, "−0.3 to 0 eV": 0.74, "0 to 0.3 eV": 0.55, "0 to 1.5 eV": 0.46}, "shares_at_the_fermi_level_percent": {"Sm 5d": 44, "In 5p": 38, "Pd 4d": 9, "In 5s": 2, "the rest": 7}, "states_at_the_fermi_level_per_eV_per_atom_of_its_element": {"Sm 5d": 1.17, "Pd 4d": 0.23, "In 5s": 0.041, "In 5p": 1.02}}, "ground_state": {"method": "r²SCAN", "program": "our DFT code", "energy_above_hull_meV_per_atom": 0, "magnetic_order_without_4f_moments": "none"}, "notes_on_the_results": {"notes": ["Within 1.5 eV of the Fermi level the density of states, per eV and atom and averaged over about 0.1 eV, is highest (0.89) at −0.05 eV. It stays above half of that from −1.18 to +0.33 eV. Within 1.5 eV of the Fermi level it is lowest (0.21) at −1.40 eV.", "The remaining notes are on the crystal's structure and ground state.", "Learned potentials relaxed some other structures of this formula and put them higher, and DFT didn't calculate them, so one may still be lower."]}, "run_times": {"this_property": ["Our DFT code, r²SCAN single point with density of states (9 atoms, 324 k-points, 1,700-point k-mesh for the density of states): 34 s on 16 vCPUs (AMD EPYC)."]}}